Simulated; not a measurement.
{"formula": "CaLaNiRh", "space_group": "Amm2", "property": "plasma frequency and Fermi velocity", "method": {"name": "r²SCAN", "program": "The DFT code and BoltzTraP2 26.3.1", "known_error": "In our tests on 28 metals, its plasma frequencies missed the measured ones by 13% in the median and were mostly too high, most of all in the magnets Fe and FeSn, at 1.7 and 2.6 times the measured."}, "notes": ["BoltzTraP2 interpolated the bands from 980 irreducible k-points. The sums over the Fermi surface are at 300 K, without spin–orbit coupling. The plasma frequency is Drude's, unscreened. All electrons are taken to have one mean free path λ, which isn't calculated. Correlations that make electrons heavier are left out."], "structure": {"cell": {"a": 4.125, "b": 4.074, "c": 10.793}, "sites": [["Ca", "2a", 0, 0, 0], ["La", "2b", 0.5, 0, 0.2816], ["Ni", "2b", 0.5, 0, 0.5779], ["Rh", "2a", 0, 0, 0.7082]], "relaxed_in": "r²SCAN", "starting_structure": "a calculated one from the Alexandria database"}, "values": {"plasma_frequency_eV": 1.74, "rms_fermi_velocity_1e5_m_per_s": 3.36, "resistivity_times_mean_free_path_1e-16_ohm_m2": 59.5, "lowest_plasma_frequency_eV": 1.28, "highest_plasma_frequency_eV": 2.24, "resistivity_times_mean_free_path_along_best_axis_1e-16_ohm_m2": 40.2, "resistivity_times_mean_free_path_along_worst_axis_1e-16_ohm_m2": 88.0}, "ground_state": {"method": "r²SCAN", "program": "dft", "energy_above_hull_meV_per_atom": 63, "magnetic_order": "none"}, "notes_on_the_results": {"notes": ["The plasma frequency is 2.24 eV along a, 1.55 along c and 1.28 along b, with a root mean square of 1.74. On their own k-mesh, these sums have 0.23 states per eV and atom at the Fermi level.", "The resistivity times λ is 40.2 × 10⁻¹⁶ Ω m² along a, 70.8 along c and 88.0 along b, with a harmonic mean of 59.5."]}, "run_times": {"this_property": ["r²SCAN single point with band energies, 4 runs (4 atoms, 480 k-points): from 22 s (bands at 156 k-points) to 28 s (bands at 375 k-points) on 4 vCPUs (AMD EPYC), summing to 1.7 min.", "r²SCAN single point with band energies (4 atoms, 480 k-points, bands at 980 k-points): 15 s on 16 vCPUs (AMD EPYC).", "BoltzTraP2, band interpolation and Boltzmann transport, 3 runs (4 atoms, 4 bands): from 3 s (375 irreducible k-points) to 8 s (980 irreducible k-points) on 4 vCPUs (AMD EPYC), summing to 15 s.", "Together these used 12 vCPU-minutes."]}}